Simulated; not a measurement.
{"formula": "Sr2SnSe5", "space_group": "P2_12_12", "property": "relaxed structure and ground state", "method": {"name": "r²SCAN+D4", "program": "dft", "in_general": "The crystal is relaxed with density functional theory in a plane-wave PAW code, using r²SCAN+D4, with spin. That is r²SCAN, a meta-GGA functional, with the D4 correction for dispersion forces. DFT starts from a learned potential's guess (PET-MAD or PET-OMat) where that lies near the starting structure, and from the starting structure too where the guess goes far. A few collinear magnetic orders are tried wherever a moment survives, and the relaxation keeps the starting symmetry unless such an order lowers it. All this is at 0 K, for perfectly ordered crystals, without zero-point energy, spin–orbit coupling or a Hubbard U. D4 adds an attraction between pairs of atoms, whose strength goes by their elements, their numbers of neighbours and their estimated charges, and a term for triples. For many elements the pairs' strength can change abruptly with the number of neighbours, which put steps of up to 40 meV per atom in the energies of their measured crystals as we scaled the cells. Such steps turned up with Be, Na, Mg, K, Ca, Cr, Mn, Fe, Co, Ni, Rb, Sr, Tc, Ru, Pd, In, Sn, Cs, Ba, Eu, Re, Os, Tl and Pb, though seldom with some of them. Smaller ones, of up to about 7 meV per atom, also turned up with some of the other elements, most often Mo and W."}, "notes": ["The dispersion term of r²SCAN+D4 can change abruptly with an atom's number of neighbours. As we scaled measured crystals' cells, this put steps of up to 14 meV per atom in the energies of some with Sr, and of up to 7 meV per atom in the energies of some with Sn. We didn't check this crystal or its elements' references for such a step. One could make its cell and energy wrong."], "values": {"volume_Å3_per_atom": 27.42, "density_g_per_cm3": 5.22, "formation_energy_eV_per_atom": -1.38, "band_gap_eV": 1.35, "least_direct_gap_eV": 1.39, "magnetic_order": "none"}, "structure": {"cell": {"a": 12.137, "b": 16.693, "c": 8.66}, "sites": [["Sr", "4c", 0.1145, 0.1782, 0.2559], ["Sr", "4c", 0.1187, 0.1812, 0.7575], ["Sr", "4c", 0.2438, 0.4327, 0.242], ["Sr", "4c", 0.2488, 0.4295, 0.7408], ["Sn", "4c", 0.0527, 0.6048, 0.5127], ["Sn", "4c", 0.0905, 0.6727, 0.9862], ["Se", "2a", 0, 0, 0.3489], ["Se", "2a", 0, 0, 0.8403], ["Se", "2b", 0, 0.5, 0.2856], ["Se", "2b", 0, 0.5, 0.7298], ["Se", "4c", 0.0574, 0.8907, 0.5111], ["Se", "4c", 0.0608, 0.8922, 0.0089], ["Se", "4c", 0.1199, 0.3261, 0.9961], ["Se", "4c", 0.1311, 0.3192, 0.4946], ["Se", "4c", 0.1256, 0.7343, 0.7184], ["Se", "4c", 0.1324, 0.7504, 0.2296], ["Se", "4c", 0.2423, 0.0737, 0.513], ["Se", "4c", 0.246, 0.5708, 0.9876]], "relaxed_in": "r²SCAN+D4", "starting_structure": "a measured one from the Crystallography Open Database", "before_relaxation": {"space_group": "P2_12_12", "cell": {"a": 12.057, "b": 16.583, "c": 8.639}, "sites": [["Sr", "4c", 0.1148, 0.1787, 0.2545], ["Sr", "4c", 0.1172, 0.1793, 0.7584], ["Sr", "4c", 0.2457, 0.4294, 0.2415], ["Sr", "4c", 0.247, 0.4291, 0.7404], ["Sn", "4c", 0.053, 0.6034, 0.5], ["Sn", "4c", 0.0927, 0.674, 0.9855], ["Se", "2a", 0, 0, 0.3489], ["Se", "2a", 0, 0, 0.8433], ["Se", "2b", 0, 0.5, 0.273], ["Se", "2b", 0, 0.5, 0.7204], ["Se", "4c", 0.0579, 0.8914, 0.5117], ["Se", "4c", 0.061, 0.8933, 0.0115], ["Se", "4c", 0.1179, 0.3254, 0.9945], ["Se", "4c", 0.1279, 0.3186, 0.495], ["Se", "4c", 0.1309, 0.7389, 0.723], ["Se", "4c", 0.1333, 0.7482, 0.2344], ["Se", "4c", 0.2424, 0.0731, 0.5132], ["Se", "4c", 0.2454, 0.5698, 0.9876]]}}, "measured": ["Measured at an unlisted temperature: a = 12.057 Å, b = 16.583 Å and c = 8.639 Å (Assoud et al., Chemistry of Materials, 2004; COD 4000404). The relaxed volume is 1.6% larger. In the measured cell, the relaxed fractional coordinates put every atom within 0.12 Å of its measured place."], "notes_on_the_results": {"notes": ["Relaxed Sr₂SnSe₅: space group P2_12_12, 64 atoms in the primitive cell, 27.42 Å³ per atom, 5.22 g/cm³", "Neighbours: Sr1, Sr2 and Sr3 have 9 Se at 3.14 to 3.69 Å. Sr4 has 9 Se at 3.16 to 3.36 Å. Sn1 has 5 Se at 2.55 to 2.94 Å [SnSe₅ square pyramid]. Sn2 has 4 Se at 2.53 to 2.57 Å [SnSe₄, with angles of 99 to 138°]. Se1 and Se2 have 2 Se at 2.41 to 2.43 Å (106 to 109° apart) and 4 Sr at 3.36 to 3.43 Å. Se3 and Se4 have 2 Sn at 2.65 to 2.71 Å (87 to 89° apart) and 2 Sr at 3.19 to 3.24 Å. Se5 and Se6 have 1 Se at 2.41 to 2.43 Å and 4 Sr at 3.23 to 3.31 Å. Se7, Se8, Se11 and Se12 have 1 Sn at 2.54 to 2.57 Å and 4 Sr at 3.14 to 3.34 Å. Se9 has 2 Sn at 2.57 and 2.94 Å (102° apart) and 3 Sr (2 at 3.30 and 1 at 3.69 Å). Se10 has 1 Sn at 2.53 Å and 3 Sr (1 at 3.23, 1 at 3.24 and 1 at 3.33 Å). The shortest Sn–Sn distance is 3.72 Å.", "Formation energy: −1.380 eV per atom, from fcc Sr (space group Fm-3m, ferromagnetic in r²SCAN+D4, unlike the real metal; the moments lower it by about 8 meV per atom), grey Sn (space group Fd-3m) and trigonal Se (space group P3_121).", "Magnetism: no moments survive from a start with parallel spins.", "Band gap (r²SCAN+D4): 1.35 eV, indirect, from a point near k = (0.33, 0, 0) to Γ. At their nearest, the two edges' k-points lie 0.17 Å⁻¹ apart. The least direct gap is 1.39 eV, at Γ. Here k is in the reciprocal axes of the conventional cell."]}, "run_times": {"this_calculation": ["The learned potential PET-MAD, first guess at the structure, which DFT may not use (64 atoms): 13 s on 4 vCPUs (AMD EPYC).", "r²SCAN+D4 single point, 2 runs (64 atoms): 1.7 min (45 k-points) and 1.9 min (8 k-points, spin-polarised) on 16 vCPUs (AMD EPYC).", "r²SCAN+D4 relaxation (64 atoms, 8 k-points, 9 steps): 1.9 min on 16 vCPUs (AMD EPYC).", "r²SCAN+D4 single point with band energies, 2 runs (64 atoms, 8 k-points): 1.8 min (bands at 15 k-points) and 3.1 min (bands at 34 k-points) on 16 vCPUs (Intel Xeon).", "Together these used 2.8 vCPU-hours."]}}